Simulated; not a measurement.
{"formula": "Cd4As2I3", "space_group": "Pa-3", "property": "relaxed structure and ground state", "method": {"name": "LDA", "program": "dft", "in_general": "The crystal is relaxed with density functional theory in a plane-wave PAW code, using LDA, the local density approximation, with spin. DFT starts from a learned potential's guess (PET-MAD or PET-OMat) where that lies near the starting structure, and from the starting structure too where the guess goes far. A few collinear magnetic orders are tried wherever a moment survives, and the relaxation keeps the starting symmetry unless such an order lowers it. All this is at 0 K, for perfectly ordered crystals, without zero-point energy, spin–orbit coupling, a Hubbard U or long-range dispersion forces.", "caveats": ["Spin–orbit coupling, which is left out, may narrow this gap. In our tests on 207 iodides, pooled over methods from PBE and r²SCAN to hybrids and G₀W₀, it took 0.2 eV off the gap in the median, and up to 0.5.", "Its PAW files were made for PBE, and in tests two programs' LDA formation energies typically differed by 0.01 eV per atom, and by 0.02 in oxides."]}, "values": {"volume_Å3_per_atom": 28.97, "density_g_per_cm3": 6.24, "formation_energy_eV_per_atom": -0.301, "band_gap_eV": 1.36, "least_direct_gap_eV": 1.39, "magnetic_order": "none"}, "structure": {"cell": {"a": 12.778}, "sites": [["Cd", "8c", 0.2203, 0.2203, 0.2203], ["Cd", "24d", -0.0049, 0.2468, 0.5329], ["As", "8c", 0.1055, 0.1055, 0.1055], ["As", "8c", 0.4458, 0.4458, 0.4458], ["I", "24d", 0.0595, 0.7407, 0.6894]], "relaxed_in": "LDA", "starting_structure": "a measured one from the Crystallography Open Database", "before_relaxation": {"space_group": "Pa-3", "cell": {"a": 12.993}, "sites": [["Cd", "8c", 0.2176, 0.2176, 0.2176], ["Cd", "24d", 0.0048, 0.2417, 0.5341], ["As", "8c", 0.1033, 0.1033, 0.1033], ["As", "8c", 0.4467, 0.4467, 0.4467], ["I", "24d", 0.0631, 0.7433, 0.6862]]}}, "measured": ["Measured at an unlisted temperature: a = 12.993 Å (Gallay et al., Acta Crystallographica B, 1975; COD 1001624). The relaxed volume is 4.9% smaller. In the measured cell, the relaxed fractional coordinates put every atom within 0.15 Å of its measured place."], "notes_on_the_results": {"notes": ["Relaxed Cd₄As₂I₃: space group Pa-3, 72 atoms in the primitive cell, 28.97 Å³ per atom, 6.24 g/cm³", "Neighbours: Cd1 has 1 As at 2.54 Å and 3 I at 2.89 Å [CdAsI₃, with angles of 89 and 126°]. Cd2 has 2 As at 2.53 and 2.56 Å (145° apart) and 4 I (2 at 2.93 to 3.14 and 2 at 3.62 to 3.65 Å). As1 has 4 Cd (3 at 2.53 and 1 at 2.54 Å). As2 has 1 As at 2.40 Å and 3 Cd at 2.56 Å. I has 5 Cd (3 at 2.89 to 3.14 and 2 at 3.62 to 3.65 Å). The shortest Cd–Cd distance is 3.77 Å.", "Formation energy: −0.301 eV per atom, from hcp Cd (space group P6_3/mmc), grey As (space group R-3m) and solid I₂ (space group Cmce).", "Magnetism: no moments survive from a start with parallel spins.", "Band gap (LDA): 1.36 eV, indirect, from a point near k = (0.33, 0.17, 0) to Γ. At their nearest, the two edges' k-points lie 0.18 Å⁻¹ apart. The least direct gap is 1.39 eV, at Γ. Spin–orbit coupling, which is left out, may narrow this gap. In our tests on 207 iodides, pooled over methods from PBE and r²SCAN to hybrids and G₀W₀, it took 0.2 eV off the gap in the median, and up to 0.5. Here k is in the reciprocal axes of the conventional cell."]}, "run_times": {"this_calculation": ["The learned potential PET-MAD, first guess at the structure, which DFT may not use (72 atoms): 12 s on 4 vCPUs (Intel Xeon).", "LDA single point (72 atoms, 4 k-points, spin-polarised): 73 s on 4 vCPUs (AMD EPYC).", "LDA single point (72 atoms, 3×3×3 k-mesh): 19 s on 16 vCPUs (AMD EPYC).", "LDA relaxation (72 atoms, 4 k-points, 6 steps): 26 s on 16 vCPUs (AMD EPYC).", "LDA single point with band energies, 3 runs (72 atoms, 4 k-points): from 28 s (bands at 7 k-points) to 58 s (bands at 16 k-points) on 16 vCPUs (AMD EPYC), summing to 2.2 min.", "Together these used 53 vCPU-minutes."]}}